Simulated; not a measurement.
{"formula": "Rb2W2O7", "space_group": "Pbam", "property": "refractive index and optical absorption", "method": {"name": "r²SCAN by independent particles, moved to HSE06's gap, without excitons, local fields, phonons or spin–orbit coupling", "program": "dft", "known_error": "In our tests on 54 crystals with direct gaps over 1.2 eV, it missed the refractive index measured below the gap by 3% on average, while Abbe numbers were about a quarter too high, and absorption near the edge was often only half the measured."}, "notes": ["If p, d or f levels of W form a band edge, spin–orbit coupling mixes them, which can brighten a weak or forbidden transition, though not one that parity forbids, and can shrink the spread between polarisations.", "The onsets share the error of HSE06's gap. In our tests on 25 oxides of early transition metals to which it gave 2 to 4 eV, HSE06 missed the measured gap, mostly an edge of absorption, by 0.4 eV on average, and was usually too wide.", "The remaining notes are on the crystal's structure and ground state.", "The gap in r²SCAN is typically 20 to 30% too narrow, by our tests."], "caution": "Some of these results are doubtful; see the notes after them.", "values": {"refractive_index_at_long_wavelengths": 2.04, "electronic_permittivity": 4.18, "refractive_index_at_589_nm": 2.11, "refractive_index_at_589_nm_by_polarisation": {"along a": 2.16, "along b": 2.01, "along c": 2.17}, "birefringence_at_long_wavelengths": 0.126, "birefringence_at_589_nm": 0.165, "abbe_number": 20, "onset_of_direct_absorption_at_1_per_μm_eV": 4.22, "onset_above_band_gap_eV": 0.88, "onset_of_direct_absorption_at_10_per_μm_eV": 4.33, "direct_absorption_at_589_nm_per_μm": 0, "efficiency_of_an_ideal_solar_cell_0.5_μm_thick_by_direct_absorption_percent": 0.0}, "structure": {"cell": {"a": 6.139, "b": 14.345, "c": 3.836}, "sites": [["Rb", "4g", 0.1706, 0.1699, 0], ["W", "4h", 0.2177, 0.4366, 0.5], ["O", "2b", 0, 0, 0.5], ["O", "4g", 0.226, 0.4494, 0], ["O", "4h", 0.0805, 0.5793, 0.5], ["O", "4h", 0.1935, 0.8199, 0.5]], "relaxed_in": "r²SCAN", "starting_structure": "a calculated one from the Alexandria database"}, "ground_state": {"method": "r²SCAN", "program": "dft", "energy_above_hull_meV_per_atom": 8, "magnetic_order": "none"}, "notes_on_the_results": {"notes": ["Every transition is moved up by 0.95 eV, which makes the least direct gap 4.21 eV, as in HSE06. The band gap in HSE06 is 3.35 eV, and without phonons nothing is absorbed between the two.", "The transition across r²SCAN's least direct gap, at Γ, is weak: its Kane energy 2|p|²/m is 0.74 eV, as a mean over polarisations (0.00 along a, 0.00 along b and 2.2 along c). The first transition at that point whose mean Kane energy is 1 eV or more lies 0.09 eV higher.", "Some polarisation reaches 1 per μm at 4.21 eV, and at 4.33 eV all of them do, a spread of 0.12 eV. By axis, it is first reached at 4.24 eV along a, 4.33 eV along b and 4.21 eV along c.", "Up to 11 eV, the mean ε₂, smoothed by 0.1 eV, has 5 peaks, of which the lowest in energy and the most prominent are 4.5 at 4.6 eV, 7.9 at 6.0 eV, 4.7 at 6.8 eV and 4.4 at 10.3 eV.", "Spin–orbit coupling, which is left out, narrows the least direct gap by 0.09 eV, and may move the onsets by as much.", "The remaining notes are on the crystal's structure and ground state.", "The crystal lies 8 meV per atom above another structure of this formula, one from the Materials Project in space group P2_1/c."]}, "run_times": {"this_property": ["HSE06 single point with band energies (22 atoms, 24 k-points, bands at 6 k-points): 2.4 min on 16 vCPUs (Intel Xeon).", "r²SCAN single point with independent-particle optics (22 atoms, 48 k-points, 24-point k-mesh for the optics, 179 bands, k·p interpolation between the k-points): 2.1 min on 4 vCPUs (Intel Xeon).", "r²SCAN single point with independent-particle optics (22 atoms, 48 k-points, 1 k-point for the optics, 56 empty bands): 43 s on 4 vCPUs (Intel Xeon).", "Together these used 49 vCPU-minutes."]}}